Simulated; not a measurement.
{"formula": "Ag2UO2(PO4)2", "space_group": "C2/m", "property": "magnetic ordering temperature, exchange couplings and magnons", "method": {"name": "r²SCAN fit to collinear orders' energies, with a classical Monte Carlo", "program": "The DFT code and UppASD 6.0.2", "known_error": "Our tests had too few crystals with such spins to give its error."}, "notes": ["The couplings are from the energies of collinear orders, with the relaxed crystal held. 15 runs were made, in cells of up to 30 atoms. The k-meshes have 48 to 84 points.", "The Curie–Weiss temperature is much rougher than an ordering temperature, and can have the wrong sign where couplings compete.", "A coupling's neighbours are the number of such pairs that an atom of its first site has, on average.", "With the same couplings, quantum spins S would have mean-field and Curie–Weiss temperatures (S + 1)/S times as large as these classical ones.", "The values leave out spin–orbit coupling.", "The remaining notes are on the crystal's structure and ground state.", "r²SCAN can choose the wrong magnetic order, or give one to a crystal that really has none."], "caution": "Some of these results are doubtful; see the notes after them.", "values": {"neel_temperature_K": 82, "mean_field_temperature_K": 204, "curie_weiss_temperature_K": -209, "model_keeps_the_order": true, "magnon_bandwidth_meV": 122, "fastest_magnon_speed_km_per_s": 64, "mean_spins_with_what_they_induce_μB": {"Ag": 0.9}, "chief_couplings": [{"pair": "Ag–Ag", "distance_Å": 3.06, "neighbours": 2, "spins": "opposed", "J_meV": -15.2}, {"pair": "Ag–Ag", "distance_Å": 5.29, "neighbours": 2, "spins": "opposed", "J_meV": -11.5}, {"pair": "Ag–Ag", "distance_Å": 6.12, "neighbours": 2, "spins": "parallel", "J_meV": -0.7}, {"pair": "Ag–Ag", "distance_Å": 6.12, "neighbours": 4, "spins": "parallel", "J_meV": 0.21}]}, "structure": {"cell": {"a": 14.067, "b": 6.13, "c": 5.293, "beta": 105.11}, "sites": [["Ag", "4e", 0.25, 0.25, 0], ["U", "2c", 0, 0, 0.5], ["P", "4i", 0.3567, 0, 0.5736], ["O", "4i", 0.0849, 0, 0.8186], ["O", "4i", 0.2877, 0, 0.2895], ["O", "4i", 0.2891, 0, 0.7652], ["O", "8j", 0.0838, 0.2901, 0.3833]], "relaxed_in": "r²SCAN", "starting_structure": "a guess, made by putting other elements into another crystal's structure, and relaxing or resizing it with learned potentials"}, "ground_state": {"method": "r²SCAN", "program": "dft", "energy_above_hull_meV_per_atom": 0, "magnetic_order": "antiferromagnetic"}, "notes_on_the_results": {"notes": ["Those differ slightly, which adds to the error of any difference between the runs, and can by itself fail a check.", "They are fitted to E = −Σ J e·e over pairs of unit vectors, so a positive J favours parallel spins. There are 5 couplings, out to 7.0 Å, which take in those of longer bonds. Of the couplings, 1 is too small to tell from none, and taken as none. The fit misses the energies by 0.22 meV per spin, where those energies span 54 meV per spin. Divalent silver is like divalent copper, for which KCuF₃ came out over four times too warm, and it has hardly been tested here.", "All of one atom's couplings add up to: Ag +52.7 meV. In such a sum each counts as positive where it favours this order. In the model, parallel spins lie 53 meV per spin above this order, with the structure held.", "In the model this order is stable against every small turn, so no spiral, canting or other order lies lower.", "In one direction its order has next to no stiffness, since its layers or chains are hardly coupled or since couplings cancel, and a lone layer or chain of such spins never quite orders. So the Monte Carlo's figure is only an estimate: the temperature at which the order spreads across the finite sample that was simulated, or across one of its layers. Whether and where the real crystal orders would depend on its anisotropy and on quantum fluctuations, which are left out.", "The magnons are from linear spin-wave theory without anisotropy. The long waves' speed in the slowest direction couldn't be settled.", "The remaining notes are on the crystal's structure and ground state.", "Without a U, the gap in r²SCAN of a compound with moments on an open d shell can be several times too narrow."]}, "run_times": {"this_property": ["r²SCAN single point, 8 runs (spin-polarised): from 19 s (30 atoms, 50 k-points) to 79 s (30 atoms, 48 k-points) on 16 vCPUs (Intel Xeon), summing to 4.3 min.", "r²SCAN single point, 6 runs (spin-polarised): from 16 s (15 atoms, 84 k-points) to 80 s (30 atoms, 48 k-points) on 16 vCPUs (Intel Xeon), summing to 4.5 min.", "UppASD, classical Heisenberg Monte Carlo temperature scan with the model's ground state and spin waves (4 spins and 20 couplings per cell, supercells of some thousands of spins): 25 s on 16 vCPUs (Intel Xeon).", "Together these used 2.5 vCPU-hours."]}}